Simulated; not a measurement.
{"formula": "Cs9Fe2O8", "space_group": "C2/c", "property": "magnetic ground state among collinear orders", "method": {"name": "r²SCAN+U (U = 2.5 eV on Fe)", "program": "dft", "known_error": "On oxides and halides with a U in our tests, it told rightly whether a magnet has a net moment or is an antiferromagnet in 158 of 184, missed measured ordered moments by 0.3 μB on average, and gave an order to 10 of 11 that really have none. Its competing phases and elements may have used any of our builds. Put on one zero, their energies agreed within 0.13 meV per atom in nine of ten, but about one magnetic run in fifty ended in another state."}, "notes": ["The moments are spins alone, and a site's is that within a sphere whose radius is about 0.4 of its atom's shortest bond.", "A label such as O1 counts that element's sites, in the structure's order.", "The polarisation is averaged over about 0.1 eV."], "caution": "Some of these results are doubtful; see the notes after them.", "structure": {"cell": {"a": 23.58, "b": 6.965, "c": 11.812, "beta": 91.46}, "sites": [["Cs", "4e", 0, 0.1828, 0.25], ["Cs", "8f", 0.0578, 0.3643, 0.8882], ["Cs", "8f", 0.0996, 0.1472, 0.5524], ["Cs", "8f", 0.1991, 0.0234, 0.7979], ["Cs", "8f", 0.2122, 0.5009, 0.444], ["Fe", "8f", 0.1309, 0.3905, 0.1792], ["O", "8f", 0.0591, 0.4732, 0.1293], ["O", "8f", 0.1178, 0.2831, 0.3221], ["O", "8f", 0.1679, 0.2091, 0.0912], ["O", "8f", 0.176, 0.389, 0.6821]], "relaxed_in": "r²SCAN+U (U = 2.5 eV on Fe)", "starting_structure": "a calculated one from the Open Quantum Materials Database"}, "values": {"magnetic_order": "ferromagnetic", "kind_of_order_is_decided_in_this_method": false, "net_moment_μB_per_formula_unit": 9.0, "magnetisation_T": 0.22, "site_moments_μB": {"Fe": 3.5, "O1": 0.1, "O2": 0.12, "O3": 0.12, "O4": 0.11}, "spin_polarisation_at_fermi_level_percent": 100, "whole_band_gap_of_the_insulating_spin_eV": 2.65, "list_of_orders": [{"order": "parallel spins", "energy_meV_per_magnetic_atom": 0}, {"order": "spins opposed in all of the Fe–Fe pairs at 6.10 Å and none at 6.78 Å", "energy_meV_per_magnetic_atom": 0.7}, {"order": "spins opposed in all of the Fe–Fe pairs at 6.10 Å and all at 6.78 Å", "energy_meV_per_magnetic_atom": 0.8}, {"order": "spins opposed in none of the Fe–Fe pairs at 6.10 Å and all at 6.78 Å", "energy_meV_per_magnetic_atom": 1.2}]}, "ground_state": {"method": "r²SCAN+U", "program": "dft", "energy_above_hull_meV_per_atom": 8}, "notes_on_the_results": {"notes": ["By their coarse meshes of k-points, the list's energies can be several meV off.", "The magnetic order is undecided, since the lowest states are too close to rank with confidence. One of them has opposed spins and no net moment, and the values are for another.", "This is the lowest state found from 17 collinear starts. The list's distances and energies, per Fe, are from rougher runs with fewer k-points, on the structure relaxed from parallel spins. The list leaves out further states, from +1.4 up.", "The electrons with a U may settle in several states, and this is the lowest that a search found in this cell.", "The ground state's Fermi level lies less than 0.1 eV below a gap of about 1.6 eV, with 2 holes between them for every 38 atoms. It is a half-metal, with its gap in the minority spin.", "The crystal comes out as a metal with its U, which suits insulators: a U favours moments, and an order of charges or orbitals that would open a gap can be missed."]}}